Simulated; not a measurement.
{"formula": "La2TiPt4Si3", "space_group": "P-4m2", "property": "optical response and colour of a metal", "method": {"name": "r²SCAN", "program": "dft", "known_error": "In our tests on 21 metals, its reflectance near 633 nm missed the measured one by 4 percentage points in the median, but by 19 to 28 in copper, TiN and AuAl₂, and in an earlier test by 38 in VN."}, "notes": ["The spectrum is that of independent particles, without local fields or spin–orbit coupling. The free electrons' damping isn't calculated, but taken as 0.1 eV. The transitions between bands are smeared by 0.1 eV, and their lifetimes, which would smooth peaks and dips, are left out.", "A reflectance is a flat surface's at normal incidence, and the colour is that of its mirror reflection in daylight. They and ε are means over polarisations. The film is free-standing and has that mean ε, and the sunlight is AM1.5G. The sphere is far smaller than the wavelength, and a value for a range is a mean over photon energy. The dip is the lowest clear local minimum from 390 to 750 nm, and its place is only rough.", "r²SCAN misplaces the f levels of La, so the transitions from or to them are unreliable.", "The lowest plasmon is taken as the first energy at which ε₁ rises through zero with an ε₂ under 2, or under 5 if that zero is sharp. The strongest peak of energy loss can lie far higher. Over 8 eV ε₁ often grazes zero, so the plasmon can be many eV wide, and another zero could have counted. Its energy hasn't been tested against measurement."], "values": {"unscreened_plasma_energy_of_free_electrons_eV": 3.28, "least_unscreened_plasma_energy_over_polarisations_eV": 1.89, "polarisation_of_plasmon_and_onset": "across c", "lowest_plasmon_eV": 15.25, "interband_onset_eV": null, "reflectance_percent": {"450 nm": 48, "550 nm": 41, "633 nm": 48, "650 nm": 48}, "permittivity_at_633_nm": {"ε1": 2.5, "ε2": 15}, "dip_in_reflectance": {"wavelength_nm": 540, "reflectance_percent": 40}, "interband_ε2": {"0.5 eV": 60, "0.75 eV": 42, "1 eV": 26, "1.25 eV": 16, "1.5 eV": 17, "2 eV": 15, "3 eV": 13, "5 eV": 9.7}, "colour_CIELAB": {"L*": 72, "a*": 7, "b*": -5, "C*": 8}, "sunlight_absorbed_by_an_opaque_piece_percent": 48, "daylight_through_a_10_nm_film_percent": 34, "width_of_hyperbolic_range_eV": 0.0, "absorption_of_a_small_sphere_in_water_um2_per_um3": {"400 to 700 nm": 15, "700 to 1350 nm": 7.9}, "mean_interband_ε2_from_800_to_2500_nm": 30}, "structure": {"cell": {"a": 4.319, "c": 10.025}, "sites": [["La", "2g", 0, 0.5, 0.2517], ["Ti", "1a", 0, 0, 0], ["Pt", "1c", 0.5, 0.5, 0.5], ["Pt", "1d", 0, 0, 0.5], ["Pt", "2g", 0, 0.5, 0.8665], ["Si", "1b", 0.5, 0.5, 0], ["Si", "2g", 0, 0.5, 0.6254]], "relaxed_in": "r²SCAN", "starting_structure": "a calculated one from the Alexandria database"}, "ground_state": {"method": "r²SCAN", "program": "dft", "energy_above_hull_meV_per_atom": 28, "magnetic_order": "none"}, "notes_on_the_results": {"notes": ["The free electrons' plasma energy is 3.28 eV (3.8 across c and 1.9 along c). The plasmon is given for light polarised across c, where the crystal conducts best. That polarisation's ε₁ first rises through zero at 1.40 eV, but with an ε₂ of 8.6 that is too damped to count as a plasmon. The lowest zero that is sharp, or has little loss, is the plasmon at 15.25 eV.", "Up to 8 eV, the mean ε₂ of the transitions between bands has local peaks of 17 at 2.6 eV and 11 at 4.4 eV. For light polarised across c, the ε₂ of the transitions between bands is already over 1 at 0.3 eV, the lowest energy that is looked at, so no onset is given. A clear window, in which it stays under 1 just above the plasmon, is looked for only where the plasmon lies under 5 eV.", "At 633 nm, by axis, ε is 6.7 + 14i across c and −6.0 + 17i along c. Depending on the polarisation, it reflects 42% across c and 59% along c, a contrast of 17 points.", "Between 0.5 and 5 eV, a small sphere of it in water absorbs with its most prominent peak at 1.34 eV, where its cross-section for each volume is 12 μm² per μm³ and ε is −2.0 + 8.8i for the polarisation that absorbs most. By 5 eV that cross-section has risen further, to 45. The sphere's plasmon needs ε₁ near −3.5 and a small ε₂.", "From 1.56 eV to 2.29 eV, ε₁ is negative for one polarisation and positive for another, and that is the widest of several such stretches. But to count as hyperbolic it has to be larger in size than ε₂ in both, and no such range is 0.05 eV wide. Within that stretch it comes nearest at 1.80 eV, where ε is 7.9 + 12i across c and −10 + 22i along c."]}, "run_times": {"this_property": ["r²SCAN single point with independent-particle optics (10 atoms, 294 k-points, 147-point k-mesh for the optics, 165 bands, k·p interpolation between the k-points): 2.0 min on 4 vCPUs (AMD EPYC)."]}}